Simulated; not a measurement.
{"formula": "GaGe2Sb", "space_group": "I-42d", "property": "spin–orbit splittings at the band edges", "method": {"name": "r²SCAN with spin–orbit coupling", "program": "dft", "known_error": "In our tests on 11 semiconductors with no atom heavier than tellurium, r²SCAN's split-off energies were typically 5% under the measured ones (in Carrier and Wei, arXiv:cond-mat/0403409), while its gaps are usually too narrow, and its spin splittings have had only one test against measurement (Sakano et al., arXiv:1205.3005)."}, "notes": ["The bands, and so the gap, were made self-consistent with spin–orbit coupling, with no atom moved."], "caution": "The crystal's structure or ground state is in some doubt; see the notes after the results.", "values": {"r²SCAN_gap_without_the_coupling_eV": 0.06, "r²SCAN_gap_with_the_coupling_eV": 0.0}, "structure": {"cell": {"a": 5.894, "c": 11.834}, "sites": [["Ga", "4a", 0, 0, 0], ["Ge", "8d", 0.2203, 0.25, 0.125], ["Sb", "4b", 0, 0, 0.5]], "relaxed_in": "r²SCAN+rVV10", "starting_structure": "a calculated one from the Alexandria database"}, "ground_state": {"method": "r²SCAN+rVV10", "program": "dft", "energy_above_hull_meV_per_atom": 111, "magnetic_order": "none"}, "notes_on_the_results": {"notes": ["With the coupling any gap is under 0.05 eV in this functional, so there are no band edges to tell of.", "HSE06 with the coupling keeps a gap, of 0.27 eV.", "The remaining notes are on the crystal's structure and ground state.", "In r²SCAN+rVV10, a gap as narrow as this crystal's is often half the real one, or less."]}, "run_times": {"this_property": ["r²SCAN single point, 2 runs (8 atoms): 7 s (75 k-points) and 15 s (432 k-points) on 4 vCPUs (AMD EPYC).", "r²SCAN single point with band energies, 4 runs (8 atoms, 245 k-points): from 12 s (bands at 15 k-points) to 29 s (bands at 105 k-points) on 4 vCPUs (AMD EPYC), summing to 67 s.", "r²SCAN+SOC single point with band energies (8 atoms, 147 k-points, with a search for the band edges over many further k-points): 48 s on 16 vCPUs (AMD EPYC).", "Together these used 19 vCPU-minutes."]}}